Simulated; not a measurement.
{"formula": "Sc3S2", "space_group": "R-3m", "property": "magnetic ground state among collinear orders", "method": {"name": "r²SCAN", "program": "dft", "known_error": "On metals with no moment on V to Ni or in an f shell in our tests, it told rightly whether a magnet has a net moment or is an antiferromagnet in 4 of 7, gave moments to 7 of 18 that have no magnetic order, and made weak magnets' moments several times too large."}, "notes": ["The moments are spins alone, and a site's is that within a sphere whose radius is about 0.4 of its atom's shortest bond.", "A label such as Sc1 counts that element's sites, in the structure's order."], "caution": "Some of these results are doubtful; see the notes after them.", "values": {"magnetic_order": "ferromagnetic", "kind_of_order_is_decided_in_this_method": true, "net_moment_μB_per_formula_unit": 0.87, "magnetisation_T": 0.1, "site_moments_μB": {"Sc1": -0.05, "Sc2": 0.21}, "spin_polarisation_at_fermi_level_percent": -41, "list_of_orders": [{"order": "parallel spins", "energy_meV_per_magnetic_atom": 0}, {"order": "no moments", "energy_meV_per_magnetic_atom": 10.8}]}, "structure": {"cell": {"a": 3.587, "c": 26.321}, "sites": [["Sc", "3a", 0, 0, 0], ["Sc", "6c", 0, 0, 0.2157], ["S", "6c", 0, 0, 0.392]], "relaxed_in": "r²SCAN", "starting_structure": "a calculated one from the Alexandria database"}, "ground_state": {"method": "r²SCAN", "program": "dft", "energy_above_hull_meV_per_atom": 9}, "notes_on_the_results": {"notes": ["By their coarse meshes of k-points, the list's energies can be several meV off.", "The polarisation is averaged over about 0.1 eV, and is negative since it favours the minority spin.", "DFT often gives a metal weak moments that the real one lacks, so this one's may not be real.", "This is the lowest state found from ten collinear starts. The list's distances and energies, per magnetic atom, are from rougher runs with fewer k-points, on the structure relaxed from parallel spins. With the two compared states relaxed and with the full k-points, the best other state lies 9.8 meV per magnetic atom higher. The atoms that count as magnetic here are 2/3 of the Sc."]}}